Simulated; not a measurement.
{"formula": "YBiO4", "space_group": "I4_1/a", "property": "infrared spectrum", "method": {"name": "r²SCAN, from the harmonic vibrations at Γ and the Born charges", "program": "dft", "known_error": "In our tests of r²SCAN on 200 measured infrared and Raman lines of 41 crystals, half of the frequencies were within 1.6% and nine in ten within 7%, soft ones worst, but no intensity was compared with a measurement."}, "notes": ["By symmetry, the optical modes are 3Ag + 5Bg + 5Eg, seen in Raman spectra alone; 4Au + 4Eu, seen in infrared spectra alone; and 3Bu, seen in neither.", "Only a few kinds of bond are examined in naming a mode's motion, so it may also stretch others.", "The lines are at their harmonic, transverse frequencies, and a negative one is imaginary. Stability away from Γ wasn't calculated. Intensities are areas, averaged over directions and for a mole of the formula as it's written. A relative one has the largest as 100, and is null where symmetry forbids the line. Brackets give the direction of the field that is absorbed. Only the main shares of the kinetic energy are given.", "The values leave out spin–orbit coupling.", "The remaining notes are on the crystal's structure and ground state.", "The gap in r²SCAN is typically 20 to 30% too narrow, by our tests."], "caution": "Some of these results are doubtful; see the notes after them.", "values": {"infrared_active_lines": 8, "strongest_line_cm-1": 566, "its_intensity_km_per_mol": 1254, "total_intensity_km_per_mol": 4653, "highest_polar_longitudinal_frequency_cm-1": 651, "lines": [{"frequency_cm-1": -16, "symmetry": "Au (∥ c)", "relative_intensity": 16, "raman_active": false, "kinetic_energy": "O 49%, Bi 30%, Y 21%", "motion": "bends BiO₄ groups"}, {"frequency_cm-1": 74, "symmetry": "Bg", "relative_intensity": null, "raman_active": true, "kinetic_energy": "Bi 77%", "motion": "shifts BiO₄ groups"}, {"frequency_cm-1": 83, "symmetry": "Eu (⊥ c)", "relative_intensity": 60, "raman_active": false, "kinetic_energy": "O 88%", "motion": "bends BiO₄ groups"}, {"frequency_cm-1": 112, "symmetry": "Eg", "relative_intensity": null, "raman_active": true, "kinetic_energy": "Bi 81%", "motion": "shifts BiO₄ groups"}, {"frequency_cm-1": 191, "symmetry": "Eg", "relative_intensity": null, "raman_active": true, "kinetic_energy": "Y 84%"}, {"frequency_cm-1": 202, "symmetry": "Eu (⊥ c)", "relative_intensity": 22, "raman_active": false, "kinetic_energy": "Y 70%, Bi 22%"}, {"frequency_cm-1": 212, "symmetry": "Au (∥ c)", "relative_intensity": 30, "raman_active": false, "kinetic_energy": "Y 51%, O 44%"}, {"frequency_cm-1": 217, "symmetry": "Bg", "relative_intensity": null, "raman_active": true, "kinetic_energy": "Y 85%"}, {"frequency_cm-1": 226, "symmetry": "Ag", "relative_intensity": null, "raman_active": true, "kinetic_energy": "O 100%", "motion": "turns BiO₄ groups"}, {"frequency_cm-1": 230, "symmetry": "Bu", "relative_intensity": null, "raman_active": false, "kinetic_energy": "O 100%", "motion": "turns BiO₄ groups"}, {"frequency_cm-1": 291, "symmetry": "Ag", "relative_intensity": null, "raman_active": true, "kinetic_energy": "O 100%", "motion": "bends BiO₄ groups"}, {"frequency_cm-1": 299, "symmetry": "Bg", "relative_intensity": null, "raman_active": true, "kinetic_energy": "O 91%", "motion": "bends BiO₄ groups"}, {"frequency_cm-1": 314, "symmetry": "Eg", "relative_intensity": null, "raman_active": true, "kinetic_energy": "O 92%"}, {"frequency_cm-1": 356, "symmetry": "Eu (⊥ c)", "relative_intensity": 67, "raman_active": false, "kinetic_energy": "O 94%", "motion": "turns BiO₄ groups"}, {"frequency_cm-1": 390, "symmetry": "Au (∥ c)", "relative_intensity": 60, "raman_active": false, "kinetic_energy": "O 92%", "motion": "bends BiO₄ groups"}, {"frequency_cm-1": 401, "symmetry": "Eg", "relative_intensity": null, "raman_active": true, "kinetic_energy": "O 99%", "motion": "stretches Y–O"}, {"frequency_cm-1": 441, "symmetry": "Bg", "relative_intensity": null, "raman_active": true, "kinetic_energy": "O 97%", "motion": "bends BiO₄ groups"}, {"frequency_cm-1": 513, "symmetry": "Bu", "relative_intensity": null, "raman_active": false, "kinetic_energy": "O 100%", "motion": "bends BiO₄ groups"}, {"frequency_cm-1": 566, "symmetry": "Eu (⊥ c)", "relative_intensity": 100, "raman_active": false, "kinetic_energy": "O 92%", "motion": "stretches Bi–O antisymmetrically"}, {"frequency_cm-1": 589, "symmetry": "Au (∥ c)", "relative_intensity": 16, "raman_active": false, "kinetic_energy": "O 97%", "motion": "stretches Bi–O antisymmetrically"}, {"frequency_cm-1": 609, "symmetry": "Bg", "relative_intensity": null, "raman_active": true, "kinetic_energy": "O 95%", "motion": "stretches Bi–O antisymmetrically"}, {"frequency_cm-1": 613, "symmetry": "Bu", "relative_intensity": null, "raman_active": false, "kinetic_energy": "O 100%", "motion": "stretches Bi–O symmetrically"}, {"frequency_cm-1": 622, "symmetry": "Ag", "relative_intensity": null, "raman_active": true, "kinetic_energy": "O 100%", "motion": "stretches Bi–O symmetrically"}, {"frequency_cm-1": 634, "symmetry": "Eg", "relative_intensity": null, "raman_active": true, "kinetic_energy": "O 96%", "motion": "stretches Bi–O antisymmetrically"}]}, "structure": {"origin_choice": 2, "cell": {"a": 5.327, "c": 11.164}, "sites": [["Y", "4a", 0, 0.25, 0.125], ["Bi", "4b", 0, 0.25, 0.625], ["O", "16f", 0.1994, 0.0063, 0.2799]], "relaxed_in": "r²SCAN", "starting_structure": "a calculated one from the Alexandria database"}, "ground_state": {"method": "r²SCAN", "program": "dft", "energy_above_hull_meV_per_atom": 8, "magnetic_order": "none"}, "notes_on_the_results": {"notes": ["The Born charges, as means over directions and each element's atoms, are 4.14 for Y, 4.82 for Bi and −2.24 for O. A line's dipole needn't follow from the mean Born charges, since their principal values run from −2.66 to −1.85 for O.", "The lowest vibration at Γ, at 16i cm⁻¹, is too near zero to tell whether the crystal would distort.", "The remaining notes are on the crystal's structure and ground state.", "The crystal lies 8 meV per atom above another structure of this formula, one built by analogy with a form of YTaO₄, in space group P2/c."]}, "run_times": {"this_property": ["r²SCAN DFPT Γ-point phonons, permittivity and Born charges with their ground state (12 atoms, 5×5×5 k-mesh, further k-points of its own for the field's response): 63 s on 16 vCPUs (Intel Xeon).", "r²SCAN DFPT Γ-point phonons with their ground state (12 atoms, 432 k-points): 93 s on 16 vCPUs (Intel Xeon).", "Together these used 42 vCPU-minutes."]}}